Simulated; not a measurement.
{"material": "amorphous Ta₂O₅", "defect": "interstitial Co", "method": "These results are calculated by density functional theory, in the hybrid HSE06 unless a key names another functional. The film is modelled by 6 periodic cells, with no surface, which were chosen from 8 for a low energy and a wide gap. First the learned potential PET-MAD-S 1.6 quenched them from the melt at about 70 K/ps, with springs to keep hot anions from pairing. r²SCAN then aged each by keeping whichever of over 100 local disturbances lowered it, and r²SCAN+rVV10 relaxed it to zero stress. Plain r²SCAN then relaxed its atoms once more. Each site is a random hollow of a cell. The film only relaxes about the defect, and isn't melted or annealed with it, so an impurity that was there during growth may be bonded otherwise. The search can move the defect by a bond or more, and to another place at each charge. Our plane-wave PAW DFT code relaxed each charge at fixed volume and spin, first in r²SCAN (500 eV) from distorted starts and from the neighbouring charges' structures, and then in HSE06 (450 eV) from the best of those, and at some sites also from the bond that two holes make in the cell with nothing added, at Γ. Spin–orbit coupling and zero-point motion are left out. Charged cells have Kumagai and Oba's correction, and vertical levels that of Gake et al., both in our own code, with the film's dielectric constants from perturbation theory in r²SCAN, at Γ in one to three of its cells. A carrier that is trapped away from the defect gets a point charge of its own, even in a neutral cell. Where such a neutral has one pair and no spin, the defect's point charge is shifted by the dipole of the ions' moves. With a distant carrier the correction is rough, and can be off by more than the error stated below.", "known_error": "In our tests, mostly on vacancies, H and main-group guests in oxides and nitrides, a site's thermodynamic level in HSE06 moved by 0.05 eV in VASP at the same structures (root mean square), by 0.2 in a cell four times as large, and by 0.2 with 60% more starts, which moved a mean of six sites by 0.1. Most hardly moved, and a few by 1 eV or more. Those starts moved HSE06's vertical levels by 0.4 eV, and formation energies in both HSE06 and r²SCAN by 0.2, apart from two sites in Si₃N₄. Where we compared them, HSE06's gaps of such cells lay from about 1.5 eV under measured ones (SiO₂ and AlN) to about 1 over (Nb₂O₅), so whether a level near an edge is in a real film's gap isn't settled.", "check_against_measurements": "In HSE06, eleven vertical levels in amorphous oxides were 0.9 eV from measured absorption, photoemission and detrapping energies (root mean square), which misses our bar of 0.6, though an absorption also has the attraction that these leave out. The error in a change was 1.2 eV, against 2.1 for predicting none. HSE06's thermodynamic levels in two silicate glasses failed against redox potentials in melts: under 80% of pairs were in order, and changes were worse than predicting none. A melt compensates each charge and these cells don't, and the errors follow the defect's charge, by about 1 eV for each unit.", "definitions": "A level is the Fermi level at which two relaxed charges are equal in energy, whatever barrier lies between them. A vertical level keeps the atoms of its first charge, and has no attraction between electron and hole. Each method's edges are its own highest filled and lowest empty levels of the same cell with nothing added. They can be tail states, and they and the film's own traps can lie on the miscoordinated atoms that a fast quench leaves. U is the level at which a charge gains an electron less that at which it loses one. It is given only at sites where every carrier is on or beside the defect, and the spin on the Co changes in both steps with no bond between anions made or broken, so its mean needn't be the difference of the mean levels. A carrier counts as spread if under about half of it lies in a sphere of 15 atoms' volume. So small a cell can't hold a shallow, hydrogen-like state. A state with no unpaired electron is spin-restricted. Each method has its own state of each charge, which is the lowest that it found before any correction, except that one with a spread carrier has to be 0.7 eV lower to count, and one with a carrier trapped elsewhere 0.5 eV. Charges that weren't tried can be lower, as the film itself can trap further carriers. A bond is any contact within 0.45 Å of the covalent radii's sum that no third atom bridges at over 80°. But two cations, or two anions, that have two N or O neighbours in common count as bonded only if they share a filled orbital near the gap. Formation energies have the Fermi level at the method's own valence edge, and exchange atoms with fcc Co. They leave out what the glass itself gained, where undoing the defect shows a gain. If the Co held all the change, its formal valence would be the charge. An atom's spin or share is that in its Voronoi cell. Where a state lists contacts between the film's cations, two that have an N or O neighbour in common appear only if they share a filled orbital near the gap. A real bond can be missing from that list.", "charges_tried": ["+4", "+3", "+2", "+1", "0"], "site": "1 of 6", "place_angstrom": [5.96, 11.11, 9.09], "the_host_cells_atoms_by_number_of_bonds_in_r2scan": {"O": {"2": 53, "3": 22}, "Ta": {"5": 9, "6": 20, "7": 1}}, "structure_before_relaxing_made_from_the_r2scan_host": {"lattice_angstrom": [[11.413, -0.349, -0.217], [-0.349, 11.32, 0.13], [-0.217, 0.13, 11.125]], "positions_angstrom": {"O1": [8.39, 8.03, 9.64], "O2": [5.21, 3.06, 1.51], "O3": [7.69, 10.3, 8.72], "O4": [4.25, 1.83, 8.13], "O5": [6.27, 1.08, 4.28], "O6": [5.85, 6.81, 9.1], "O7": [4.13, 5.44, 6.31], "O8": [10.69, 1.02, 4.06], "O9": [8.63, 0.53, 6.04], "O10": [5.92, 9.08, 10.5], "O11": [3.2, 9.25, 10.87], "O12": [-0.06, 3.34, 7.17], "O13": [9.57, 10.36, 0.02], "O14": [6.86, 10.73, 1.04], "O15": [0.57, 10.47, 2.25], "O16": [1.5, 1.7, 1.94], "O17": [8.65, 8.27, 1.44], "O18": [6.28, 3.87, 9.94], "O19": [6.14, 5.51, 0.68], "O20": [3.11, 7.39, 8.04], "O21": [9.28, 5.94, 2.8], "O22": [1.87, -0.03, 10.65], "O23": [9.98, 3.54, 9.46], "O24": [7.25, 4.32, 3.04], "O25": [9.88, 3.52, 2.8], "O26": [8.43, 2.85, 4.96], "O27": [3.79, 1.83, 3.54], "O28": [4.26, 0.06, 5.82], "O29": [0.79, 9.4, 8.11], "O30": [2.76, 4.32, 2.14], "O31": [4.85, 0.27, 10.2], "O32": [7.99, 2.65, 7.74], "O33": [5.07, 8.6, 1.82], "O34": [8.62, 4.3, 0.26], "O35": [10.56, 4.83, 5.13], "O36": [10.38, 7.06, 7.51], "O37": [-0.1, 9.56, 10.89], "O38": [4.64, -0.11, 1.82], "O39": [7.36, 7.9, 7.12], "O40": [9.51, 7.58, 5.26], "O41": [2.03, 5.76, 4.74], "O42": [10.84, 8.05, 3.03], "O43": [1.51, 5.67, 7.2], "O44": [3.31, 2.27, -0.01], "O45": [3.38, 6.04, 10.67], "O46": [-0.06, 10.22, 5.11], "O47": [5.37, 9.81, 4.08], "O48": [7.79, 2.05, 1.37], "O49": [1.08, 4.5, 9.56], "O50": [0.58, 5.94, 2.25], "O51": [5.66, 3.14, 6.14], "O52": [4.26, 6.37, 3.05], "O53": [8.23, 5.36, 8.29], "O54": [10.3, 0.76, 1.53], "O55": [6.51, 0.71, 7.27], "O56": [1.75, 1.97, 8.68], "O57": [1.31, 8.18, 5.63], "O58": [0.87, 3.44, 4.14], "O59": [4.16, 7.89, 5.22], "O60": [0.0, 1.75, 10.65], "O61": [-0.08, 3.71, 1.16], "O62": [7.08, 7.5, 3.71], "O63": [2.76, 10.75, 8.67], "O64": [1.24, 7.51, 9.92], "O65": [10.34, 6.47, 0.13], "O66": [8.16, 1.45, 9.95], "O67": [2.15, 7.98, 2.87], "O68": [8.76, 9.84, 3.85], "O69": [7.89, 5.47, 5.55], "O70": [9.85, 9.88, 6.76], "O71": [5.2, 9.53, 7.87], "O72": [10.32, 0.97, 8.2], "O73": [2.59, 10.44, 4.03], "O74": [3.85, 4.58, 8.75], "O75": [2.52, 3.27, 6.22], "Ta76": [1.1, 9.34, 3.69], "Ta77": [3.37, 2.61, 1.91], "Ta78": [4.61, 0.02, 3.74], "Ta79": [1.64, 9.44, 9.86], "Ta80": [-0.04, 2.52, 2.77], "Ta81": [3.16, 1.22, 9.7], "Ta82": [8.88, 4.51, 4.22], "Ta83": [5.29, 7.96, 3.55], "Ta84": [5.01, 10.03, 0.52], "Ta85": [5.13, 5.49, 10.12], "Ta86": [-0.27, 8.85, 6.7], "Ta87": [9.63, 10.88, 5.09], "Ta88": [9.72, 8.22, -0.1], "Ta89": [4.08, 3.7, 7.03], "Ta90": [6.92, 3.82, 1.33], "Ta91": [2.92, 6.97, 6.23], "Ta92": [0.11, 2.85, 9.08], "Ta93": [0.8, 4.33, 5.88], "Ta94": [10.36, 4.92, 1.32], "Ta95": [4.39, 11.24, 7.65], "Ta96": [8.16, 3.8, 9.28], "Ta97": [2.38, 6.06, 2.94], "Ta98": [8.63, 6.63, 6.84], "Ta99": [8.56, 0.57, 0.56], "Ta100": [8.53, 0.69, 8.09], "Ta101": [6.61, 8.67, 8.83], "Ta102": [0.32, 0.05, 0.55], "Ta103": [9.0, 7.9, 3.32], "Ta104": [2.12, 6.02, 9.21], "Ta105": [7.01, 1.89, 5.72], "Co106": [5.96, 11.11, 9.09]}}, "gap_in_hse06_ev": 4.85, "gap_in_r2scan_ev": 3.75, "levels": [{"charges": "+4/+3", "above_valence_edge_in_hse06_ev": 1.46, "below_conduction_edge_in_hse06_ev": 3.39, "above_valence_edge_in_r2scan_ev": 0.13, "notes_on_hse06": ["Here a carrier lies mainly on the film's atoms beyond the defect's first neighbours at charge +4, in a trap that the film has anyway or that the defect made."]}, {"charges": "+3/+2", "above_valence_edge_in_hse06_ev": 1.17, "below_conduction_edge_in_hse06_ev": 3.68, "above_valence_edge_in_r2scan_ev": 0.91}, {"charges": "+2/+1", "above_valence_edge_in_hse06_ev": 3.85, "below_conduction_edge_in_hse06_ev": 1.0, "above_valence_edge_in_r2scan_ev": 2.72}, {"charges": "+1/0", "above_valence_edge_in_hse06_ev": 4.74, "below_conduction_edge_in_hse06_ev": 0.11, "above_valence_edge_in_r2scan_ev": 3.62}, {"charges": "+4/+2", "above_valence_edge_in_hse06_ev": 1.32, "below_conduction_edge_in_hse06_ev": 3.54, "above_valence_edge_in_r2scan_ev": 0.52, "notes_on_hse06": ["Here a carrier lies mainly on the film's atoms beyond the defect's first neighbours at charge +4, in a trap that the film has anyway or that the defect made."]}], "vertical_levels": [{"from_charge": "+3", "to_charge": "+2", "above_valence_edge_in_hse06_ev": 2.72, "below_conduction_edge_in_hse06_ev": 2.13}, {"from_charge": "+2", "to_charge": "+3", "above_valence_edge_in_hse06_ev": -0.19, "below_conduction_edge_in_hse06_ev": 5.04, "notes_on_hse06": ["Here it lies within the valence band."]}, {"from_charge": "+1", "to_charge": "+2", "above_valence_edge_in_hse06_ev": 2.5, "below_conduction_edge_in_hse06_ev": 2.36}, {"from_charge": "0", "to_charge": "+1", "above_valence_edge_in_hse06_ev": 3.1, "below_conduction_edge_in_hse06_ev": 1.76}], "u_by_charge_in_hse06_ev": {"+2": 2.68, "+1": 0.89}, "states_in_hse06": [{"charge": "+4", "unpaired_electrons": 3, "carriers": "some trapped elsewhere in the film", "lowest_of_the_charges_tried_at_fermi_levels": "below 1.32 eV", "formation_energy_in_r2scan_ev": -4.78, "correction_included_in_hse06_ev": 1.49, "bonds_of_the_added_Co": "O at 2.00, O at 2.06, O at 2.06, O at 2.12, O at 2.17 Å", "new_bonds_between_anions": ["O50–O61 at 1.45 Å"], "atoms_with_most_spin": [{"atom": "Co106", "spin": 2.73}], "trapped_pairs": [{"what": "two holes, in a new bond", "mainly_on": [{"atom": "O50", "from_the_added_atom_angstrom": 7.6, "bonds": "O at 1.45, Ta at 2.04, Ta at 2.16 Å"}, {"atom": "O61", "from_the_added_atom_angstrom": 6.5, "bonds": "O at 1.45, Ta at 2.05, Ta at 2.36 Å"}]}], "other_minima": [{"uncorrected_energy_over_this_in_hse06_ev": 1.18, "unpaired_electrons": 3, "carriers": "on or beside the defect"}, {"uncorrected_energy_over_this_in_hse06_ev": 1.24, "unpaired_electrons": 5, "carriers": "on or beside the defect"}, {"uncorrected_energy_over_this_in_hse06_ev": 1.65, "unpaired_electrons": 1, "carriers": "on or beside the defect"}], "unpaired_electrons_tried_in_either_method": [1, 3, 5], "starts": {"HSE06": 4, "r²SCAN": 36}, "largest_force_ev_per_angstrom": 0.021, "relaxed_positions_of_atoms_that_moved_over_0.15_angstrom": {"O2": [5.21, 2.86, 1.7], "O3": [7.78, 10.19, 8.59], "O18": [6.28, 3.74, 9.83], "O19": [6.03, 5.31, 0.64], "O27": [3.65, 1.67, 3.62], "O30": [2.88, 4.22, 2.2], "O31": [4.95, 0.41, 10.19], "O48": [7.83, 2.11, 1.2], "O50": [0.62, 5.44, 2.0], "O61": [0.31, 4.2, 1.32], "O65": [10.4, 6.6, 0.26], "O66": [7.98, 1.17, 9.91], "O67": [1.87, 7.74, 2.71], "O73": [2.7, 10.12, 3.92], "Ta77": [3.33, 2.47, 1.97], "Ta80": [-0.08, 2.51, 2.92], "Ta90": [6.8, 3.72, 1.4], "Ta94": [10.07, 5.07, 1.26], "Ta97": [2.5, 5.97, 2.93], "Ta100": [8.64, 0.59, 8.04], "Co106": [5.77, 13.08, 9.4]}}, {"charge": "+3", "unpaired_electrons": 4, "carriers": "on or beside the defect", "formation_energy_in_r2scan_ev": -4.65, "correction_included_in_hse06_ev": 1.01, "bonds_of_the_added_Co": "O at 1.74, O at 1.98, O at 2.02, O at 2.03, O at 2.17 Å", "atoms_with_most_spin": [{"atom": "Co106", "spin": 3.11}, {"atom": "O31", "spin": 0.44, "from_the_added_atom_angstrom": 1.7, "bonds": "Co at 1.74, Ta at 2.12, Ta at 2.77 Å"}, {"atom": "O44", "spin": 0.12, "from_the_added_atom_angstrom": 2.0, "bonds": "Ta at 1.93, Co at 1.98, Ta at 2.06 Å"}, {"atom": "O2", "spin": 0.11, "from_the_added_atom_angstrom": 2.0, "bonds": "Ta at 1.97, Co at 2.03, Ta at 2.08 Å"}], "other_minima": [{"uncorrected_energy_over_this_in_hse06_ev": 0.15, "unpaired_electrons": 4}, {"uncorrected_energy_over_this_in_hse06_ev": 0.39, "unpaired_electrons": 2}, {"uncorrected_energy_over_this_in_hse06_ev": 2.73, "unpaired_electrons": 4, "carriers": "some trapped elsewhere in the film"}], "unpaired_electrons_tried_in_either_method": [0, 2, 4], "starts": {"HSE06": 4, "r²SCAN": 33}, "largest_force_ev_per_angstrom": 0.045, "relaxed_positions_of_atoms_that_moved_over_0.15_angstrom": {"O2": [5.32, 2.8, 1.07], "O4": [4.15, 1.86, 8.39], "O8": [10.63, 1.01, 3.89], "O12": [-0.16, 3.43, 7.08], "O18": [6.15, 3.71, 9.81], "O19": [6.11, 5.36, 0.65], "O22": [1.92, -0.28, 10.79], "O23": [9.93, 3.39, 9.5], "O27": [3.94, 1.92, 3.36], "O30": [2.93, 4.34, 2.06], "O31": [5.12, 0.35, 10.29], "O44": [3.41, 2.2, -0.25], "O54": [10.44, 0.84, 1.25], "O56": [1.53, 1.85, 8.13], "O60": [0.6, 1.64, 10.4], "O66": [8.0, 1.35, 9.94], "Ta79": [1.64, 9.27, 9.91], "Ta81": [2.47, 1.16, 9.52], "Ta84": [5.03, 9.89, 0.62], "Ta92": [0.0, 2.86, 8.9], "Co106": [4.73, 13.41, 10.47]}}, {"charge": "+2", "unpaired_electrons": 3, "carriers": "on or beside the defect", "lowest_of_the_charges_tried_at_fermi_levels": "above 1.32 eV and below 3.85 eV", "formation_energy_in_r2scan_ev": -3.74, "correction_included_in_hse06_ev": 0.61, "bonds_of_the_added_Co": "O at 2.04, O at 2.05, O at 2.08, O at 2.13, O at 2.18, O at 2.32 Å", "atoms_with_most_spin": [{"atom": "Co106", "spin": 2.73}], "other_minima": [{"uncorrected_energy_over_this_in_hse06_ev": 0.14, "unpaired_electrons": 3}], "unpaired_electrons_tried_in_either_method": [1, 3], "starts": {"HSE06": 3, "r²SCAN": 26}, "largest_force_ev_per_angstrom": 0.043, "relaxed_positions_of_atoms_that_moved_over_0.15_angstrom": {"O3": [7.78, 10.2, 8.57], "O10": [5.94, 9.23, 10.43], "O14": [6.83, 10.69, 1.23], "O18": [6.26, 3.76, 9.84], "O31": [4.97, 0.41, 10.17], "O32": [7.94, 2.58, 8.02], "O53": [8.36, 5.44, 8.27], "O66": [7.98, 1.08, 9.98], "Ta96": [8.27, 3.99, 9.35], "Co106": [5.81, 13.12, 9.41]}}, {"charge": "+1", "unpaired_electrons": 2, "carriers": "on or beside the defect", "lowest_of_the_charges_tried_at_fermi_levels": "above 3.85 eV and below 4.74 eV", "formation_energy_in_r2scan_ev": -1.02, "correction_included_in_hse06_ev": 0.24, "bonds_of_the_added_Co": "O at 1.99, O at 2.04, O at 2.19, O at 2.19 Å", "atoms_with_most_spin": [{"atom": "Co106", "spin": 2.0}], "unpaired_electrons_tried_in_either_method": [0, 2, 4], "starts": {"HSE06": 2, "r²SCAN": 20}, "largest_force_ev_per_angstrom": 0.044, "relaxed_positions_of_atoms_that_moved_over_0.15_angstrom": {"O2": [5.29, 2.9, 1.38], "O18": [6.22, 3.87, 9.72], "Ta81": [3.05, 1.14, 9.63], "Co106": [4.82, 13.66, 10.56]}}, {"charge": "0", "unpaired_electrons": 1, "carriers": "on or beside the defect", "lowest_of_the_charges_tried_at_fermi_levels": "above 4.74 eV", "formation_energy_in_r2scan_ev": 2.61, "bonds_of_the_added_Co": "O at 1.89, O at 2.02, O at 2.03, Ta at 2.43 Å", "atoms_with_most_spin": [{"atom": "Co106", "spin": 1.47}, {"atom": "Ta95", "spin": -0.26, "from_the_added_atom_angstrom": 2.4, "bonds": "O at 1.83, O at 1.83, O at 1.93, O at 2.04, Co at 2.43 Å"}], "other_minima": [{"uncorrected_energy_over_this_in_hse06_ev": -0.37, "unpaired_electrons": 1, "carriers": "some trapped elsewhere in the film"}, {"uncorrected_energy_over_this_in_hse06_ev": -0.36, "unpaired_electrons": 3, "carriers": "some trapped elsewhere in the film"}, {"uncorrected_energy_over_this_in_hse06_ev": 0.27, "unpaired_electrons": 1}], "unpaired_electrons_tried_in_either_method": [1, 3], "starts": {"HSE06": 5, "r²SCAN": 22}, "largest_force_ev_per_angstrom": 0.029, "relaxed_positions_of_atoms_that_moved_over_0.15_angstrom": {"O4": [4.22, 2.23, 8.25], "O10": [5.79, 9.26, 10.32], "O28": [4.24, 0.25, 5.84], "O31": [4.81, 0.43, 10.61], "O33": [5.24, 8.51, 1.87], "O38": [4.56, -0.3, 1.95], "O56": [1.7, 1.78, 8.61], "O63": [2.92, 10.67, 8.74], "O66": [8.02, 1.29, 9.91], "O71": [5.33, 9.28, 7.59], "O74": [3.87, 4.77, 8.67], "Ta84": [4.97, 9.97, 0.67], "Ta95": [4.44, 10.88, 7.58], "Co106": [5.33, 12.44, 9.22]}}]}